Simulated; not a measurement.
{"formula": "AgCd2GaSe4", "space_group": "Pmn2_1", "property": "Seebeck coefficient against doping and temperature", "of": {"carriers": "electrons"}, "method": {"name": "Boltzmann equation at a constant relaxation time, on HSE06's bands with spin–orbit coupling, as our own script fitted them to its levels and r²SCAN's", "program": "The DFT code and BoltzTraP2 26.3.1", "known_error": "In our tests on 16 doped crystals with gaps under 1 eV in r²SCAN, it missed 66 measured coefficients by 20 μV/K in the median, and nine in ten by under 70. Our checks add no k-points between the lines that a note describes, so a value can occasionally be off by several times what they show, above all where many bands cross near an edge, as in a supercell."}, "notes": ["Each mass is that of one parabolic band with as many electrons and the same conductivity or Seebeck coefficient.", "The values without an axis are for grains of all orientations side by side.", "While one sign of carrier conducts, the coefficient depends on how the relaxation time changes with energy, and not on its length. The second set of values has scattering in proportion to the density of states, which in doped crystals missed measurements by more, nearly always falling short, and sometimes had the wrong sign.", "The highest power factor is sought among the dopings of 10¹⁷ to 10²¹ per cm³ that give the coefficient the carriers' own sign, and leave the Fermi level within 0.5 eV of the gap.", "Doping only moves the Fermi level in the static crystal's bands, which is crude at 10²¹ per cm³. Phonon drag and polarons are left out, and whether the crystal can be so doped or so heated isn't calculated.", "The remaining notes are on the crystal's structure and ground state.", "r²SCAN+rVV10 puts Cu's and Ag's filled d levels too high, so such a compound's gap is typically 0.6 to 1.1 eV too narrow, and can close."], "structure": {"cell": {"a": 8.481, "b": 7.217, "c": 6.912}, "sites": [["Ag", "2a", 0, 0.1579, 0], ["Cd", "4b", 0.2466, 0.3252, 0.495], ["Ga", "2a", 0, 0.8228, 0.4997], ["Se", "2a", 0, 0.1367, 0.6183], ["Se", "2a", 0, 0.822, 0.1513], ["Se", "4b", 0.2369, 0.6744, 0.6128]], "relaxed_in": "r²SCAN+rVV10", "starting_structure": "a calculated one from the Open Quantum Materials Database"}, "values": {"net_doping_per_cm3": [1e+18, 1e+19, 1e+20, 1e+21], "seebeck_coefficient_microvolt_per_K": {"300 K": [-225, -77, null, null], "600 K": [-314, -139, -42, null], "900 K": [-370, -186, -63, null]}, "seebeck_coefficient_with_scattering_by_density_of_states_microvolt_per_K": {"300 K": [-179, null, null, null], "600 K": [-260, null, -11, null], "900 K": [-311, -129, -19, null]}, "seebeck_coefficient_by_axis_microvolt_per_K": {"a": {"300 K": [null, null, null, null], "600 K": [-314, -139, -42, null], "900 K": [-370, -186, -63, null]}, "b": {"300 K": [-224, -77, null, null], "600 K": [-313, -138, -42, null], "900 K": [-369, -185, -62, null]}, "c": {"300 K": [-225, -77, null, null], "600 K": [-315, -140, -42, null], "900 K": [-371, -186, -63, null]}}, "conductivity_over_relaxation_time_1e18_per_ohm_m_s": {"300 K": [0.22, 2.0, null, null], "600 K": [0.21, 1.9, 14, null], "900 K": [0.19, 1.8, 14, null]}, "conductivity_over_relaxation_time_by_axis_1e18_per_ohm_m_s": {"a": {"300 K": [null, 1.9, null, null], "600 K": [0.2, 1.8, 13, null], "900 K": [0.18, 1.7, 13, null]}, "b": {"300 K": [0.22, 2.0, null, null], "600 K": [0.2, 1.9, 13, null], "900 K": [0.19, 1.8, 13, null]}, "c": {"300 K": [0.24, 2.2, null, null], "600 K": [0.22, 2.1, 15, null], "900 K": [0.21, 2.0, 15, null]}}, "undoped_seebeck_coefficient_microvolt_per_K": {"900 K": -654}, "undoped_seebeck_coefficient_with_scattering_by_density_of_states_microvolt_per_K": {"900 K": -818}, "undoped_seebeck_coefficient_by_axis_microvolt_per_K": {"a": {"900 K": -684}, "b": {"900 K": -588}, "c": {"900 K": -690}}, "undoped_conductivity_over_relaxation_time_1e18_per_ohm_m_s": {"900 K": 0.00053}, "undoped_conductivity_over_relaxation_time_by_axis_1e18_per_ohm_m_s": {"a": {"900 K": 0.00049}, "b": {"900 K": 0.00053}, "c": {"900 K": 0.00055}}, "undoped_carriers_of_each_sign_per_cm3": {"900 K": 2400000000000000.0}, "fermi_level_above_the_conduction_band_bottom_eV": {"300 K": [0.01, 0.13, null, null], "600 K": [-0.05, 0.11, 0.49, null], "900 K": [-0.14, 0.07, 0.48, null]}, "conductivity_mass_in_electron_masses": {"300 K": [0.13, 0.14, null, null], "600 K": [0.14, 0.15, 0.2, null], "900 K": [0.15, 0.15, 0.21, null]}, "seebeck_mass_in_electron_masses": {"300 K": [0.12, 0.12, null, null], "600 K": [0.12, 0.13, 0.15, null], "900 K": [0.13, 0.13, 0.15, null]}, "highest_power_factor_over_relaxation_time_1e10_W_per_m_K2_s": {"300 K": 1.4, "600 K": 3.7, "900 K": 6.7}, "doping_at_that_power_factor_per_cm3": {"300 K": 4e+18, "600 K": 1e+19, "900 K": 2e+19}, "seebeck_coefficient_at_that_power_factor_microvolt_per_K": {"300 K": -133, "600 K": -132, "900 K": -135}, "gap_of_these_bands_eV": 1.46}, "ground_state": {"method": "r²SCAN+rVV10", "program": "dft", "energy_above_hull_meV_per_atom": 2, "magnetic_order": "none"}, "notes_on_the_results": {"notes": ["The bands are r²SCAN's, corrected by a fit to HSE06's own levels at 35 k-points. Near the edges the fit misses a point that is left out of it by about 2 meV, on average.", "The bands have a gap of 1.46 eV, against a gap of 0.96 eV in r²SCAN with spin–orbit coupling.", "Within 0.3 eV of their bottom, the conduction bands have minima at Γ (one valley).", "The sums count the calculated bands' states within 1.2 eV of the band edges, with BoltzTraP2's limit on the Fermi function's argument (fd._FD_XMAX) set to 60. For the second set, our script finds the mean squared velocity at each energy in bins of 0.005 meV, on up to eight randomly shifted k-meshes.", "BoltzTraP2 interpolated the bands from 398 k-points that symmetry leaves distinct, and misses further points near the edges by about 1 meV. The crystal's lattice planes lie up to 8.5 Å apart, so each k-point near a band edge was put on a line of 12 across the zone, at right angles to those planes. As a check, the sums were repeated with lines of half as many, and with a Fourier series that is smoother from one line to the next, each time with other random shifts. That changes the given tables of Seebeck coefficients and conductivities by 5% or less, with a coefficient's size taken as at least 86 μV/K and at most 500. Any that it changes by over 5%, or doesn't give, is null, as is an axis's coefficient wherever its conductivity is. So is any mass or power factor that rests on one, or itself changes by over 10%, or whose best doping isn't settled.", "The undoped values hang on the gap, and the coefficient above all on the assumption that electrons and holes have the same relaxation time. At 900 K they hold only for a perfect crystal, since a real one's defects can outnumber so few carriers. At 300 and 600 K so few carriers cross the gap that they aren't given.", "A Seebeck coefficient is also null where the Fermi level would lie over 0.5 eV beyond the gap, which wasn't calculated."]}, "run_times": {"this_property": ["r²SCAN single point, 2 runs (16 atoms): 20 s (24 k-points) and 45 s (96 k-points) on 4 vCPUs (AMD EPYC).", "r²SCAN single point with band energies (16 atoms, 24 k-points, bands at 54 k-points): 28 s on 16 vCPUs (AMD EPYC).", "r²SCAN single point with band energies (16 atoms, 24 k-points, bands at 4 k-points): 25 s on 4 vCPUs (AMD EPYC).", "r²SCAN+SOC single point with band energies, 6 runs (16 atoms, 24 k-points): from 36 s (bands at 5 k-points) to 2.3 min (bands at 49 k-points) on 16 vCPUs (Intel Xeon), summing to 8.1 min.", "Gaussian-process model of a hybrid's correction to the bands, 3 runs: 1 to 2 s each on 4 vCPUs (Intel Xeon), summing to 5 s.", "HSE06+SOC single point with band energies, 5 runs (16 atoms, 8 k-points, bands at 6 k-points, light settings): 2.8 to 6.5 min each on 32 vCPUs (Intel Xeon), summing to 22 min.", "r²SCAN+SOC single point with band energies, 5 runs (16 atoms, 24 k-points): from 2.4 min to 9.1 min (both of those: bands at 59 k-points) on 16 vCPUs (Intel Xeon), summing to 25 min.", "BoltzTraP2, band interpolation and Boltzmann transport, 3 runs (16 atoms, 16 bands): from 22 s (398 irreducible k-points) to 30 s (305 irreducible k-points) on 4 vCPUs (AMD EPYC), summing to 77 s.", "BoltzTraP2, band interpolation and search for valleys (16 atoms, 16 bands, 112 irreducible k-points): 9 s on 4 vCPUs (AMD EPYC).", "Together these used 21 vCPU-hours."]}}